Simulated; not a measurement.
{"subject": "Diffusion of Ru in place of Si, with one Si vacancy, along the (112)[1-10] symmetric tilt boundary of WSi2 (C11b)", "series": ["Vacancies, alone or with a guest, diffusing along the (112)[1-10] symmetric tilt boundary of WSi2 (C11b), in which the moving element changes", "Diffusion of Ru in place of Si, with one Si vacancy, along grain boundaries of WSi2 (C11b), in which the boundary changes"], "method": "Plane-wave PAW r²SCAN, at a cutoff of 450 eV, with no spin–orbit coupling, zero-point energy, tunnelling or entropy. The periodic cell has 168 sites and one defect, 9.1 Å from its images. Its size is fixed, as are the atoms at its second boundary, 14.1 Å away. The perfect crystal's cell has 81 sites, and meshes that are about as dense. A learned potential proposed the defect's forms and the hops between them, some of several atoms at once, within about 4.5 Å of the boundary. An optimiser of ours then relaxed on r²SCAN's forces the forms that might be lowest, and the forms and saddles of the lowest routes, aiming at 0.03 eV/Å, on 5 k-points and with a Gaussian smearing of 0.25 eV. Those runs had no spin. For some lesser hop it found only a path that stays under the route's top, and no saddle. Hops in which atoms pass from site to site in a ring round the cell, or that take an antisite about half its width from the rest of the defect, were left out. Each relaxed hop was traced from end to end, in steps that move no atom by more than about 1 Å, so a short one may have no points but its ends and its top. No frequencies were calculated. Each energy is a single point on 24 k-points, with a search for lower electronic states, extrapolated from a smearing of 0.15 eV. There the program solves a few k-points and interpolates to the rest, and the search's trials take a coarser mesh. The other methods are such single points on r²SCAN's deciding structures, on 24 k-points, scaled to their own volume of WSi2: PBEsol (360 eV, lengths × 0.9988) and RPBE (360 eV, lengths × 1.011). Lengths, charges and moments are r²SCAN's. A route is a chain of hops that carries Ru on without end, at least partly along the named direction, and its migration barrier is its highest point over that defect's lowest form. A guest and its vacancy or extra atom travel together, within about half the cell's width, so routes on which they part are left out. Of the host's atoms only Si was sent from site to site, so forms and routes with antisites weren't sought, though any that turned up count. They could raise or lower the barrier. Each migration barrier counts from the lowest state in its own cell, so where the boundary binds the mover it can have a higher one than the crystal and still carry more.", "known_errors": "In random cases without a gap, a second search, twice as hard and on another potential, changed the easiest direction's value by 0.03 eV on average (2% of the mean value), and by over 0.1 eV in 4 of 32, and the other direction's by 0.02 eV on average (1% of the mean value), and by over 0.1 eV in 3 of 32. In tests, mostly of metals' grain boundaries, a new search in a cell of about twice the area changed the easiest direction's value by 0.15 eV on average (8% of the mean value), and by over 0.1 eV in 7 of 12, and the other direction's by 0.13 eV on average (6% of the mean value), and by over 0.1 eV in 3 of 11. One ordered boundary or interface at 0 K isn't a real one, which is more disordered and has many routes. In MoSi2 and WSi2 a defect's energy can converge slowly with the cell's size. So a weak binding's sign may differ at a lower coverage. For Si sites at this twin the two cells' errors mostly cancel, so the perfect crystal's usual cell is kept. ", "lab_check": "Too few measurements could be compared to pass or fail our migration barriers in conducting compounds. The mean error of r²SCAN was 1.56 eV for 3 loosely measured activation energies of guests in films of TiN (205% of their size, with all of ours too high). Such measurements disagree widely, and a film may have open gaps between its grains.", "clean_boundary": {"method": "r²SCAN", "crystal": "C11b", "disorientation_deg": 60.27, "energy_J_m2": 1.663, "excess_volume_A": 0.39, "work_of_separation_J_m2": 3.43, "roomiest_hole_radius_A": 2.3, "roomiest_hole_radius_in_the_bulk_A": 1.74, "repeat_in_coincidence_cells": 1, "found_by": "A search of 8,055 trials on interatomic potentials, ranked by the learned PET-MAD, varied the grains' slide, the boundary's number of atoms and its repeat, at the crystal's composition. r²SCAN relaxed the lowest candidates, and this is the lowest of those that ended soundly, or the simplest that ties with it. Another form lies within 3% of its energy."}, "structures": {"of": "Ru in place of Si, with one Si vacancy, at the boundary, relaxed in r²SCAN", "cell_A": [[9.0838, 0.0, 0.0], [4.5419, 9.0292, 0.0], [0.0, 0.0, 28.2656]], "boundary_at_z_A": 14.13, "symbols": "W W W W Si Si Si Si Si Si Si Si Si Si Si Si Si Si Si Si W W W W W W W W W W W W W W W W W W W W W W W W W W W W W W W W W W W W W W W W W W W W W W W W W W W W Si Si Si Si Si Si Si Si Si Si Si Si Si Si Si Si Si Si Si Si Si Si Si Si Si Si Si Si Si Si Si Si Si Si Si Si Si Si Si Si Si Si Si Si Si Si Si Si Si Si Si Si Si Si Si Si Si Si Si Si Si Si Si Si Si Si Si Si Si Si Si Si Si Si Si Si Si Si Si Si Si Si Si Si Si Si Si Si Si Si Si Si Si Si Ru", "lowest_form_A": [[1.14, 0.5, 0.0], [5.68, 0.5, 0.0], [5.68, 5.01, 0.0], [10.22, 5.01, 0.0], [3.41, 3.99, 1.12], [1.14, 2.72, 1.34], [1.14, 2.72, 26.92], [3.41, 3.99, 27.15], [7.95, 3.99, 1.12], [5.68, 2.72, 1.34], [5.68, 2.72, 26.92], [7.95, 3.99, 27.15], [7.95, 8.51, 1.12], [5.68, 7.23, 1.34], [5.68, 7.23, 26.92], [7.95, 8.51, 27.15], [12.49, 8.51, 1.12], [10.22, 7.23, 1.34], [10.22, 7.23, 26.92], [12.49, 8.51, 27.15], [3.41, 1.68, 2.22], [1.14, 2.81, 4.12], [3.41, 3.95, 6.13], [1.13, 0.56, 8.07], [3.41, 1.7, 10.05], [1.13, 2.83, 11.95], [3.22, 3.88, 14.13], [1.13, 2.83, 16.31], [3.41, 1.7, 18.22], [1.13, 0.56, 20.19], [3.41, 3.95, 22.14], [1.14, 2.81, 24.15], [3.4, 1.68, 26.04], [7.95, 1.68, 2.22], [5.68, 2.81, 4.12], [7.95, 3.95, 6.13], [5.68, 0.56, 8.05], [7.95, 1.7, 10.05], [5.68, 2.78, 11.95], [8.13, 3.88, 14.13], [5.68, 2.78, 16.32], [7.94, 1.7, 18.22], [5.68, 0.56, 20.22], [7.95, 3.95, 22.14], [5.68, 2.81, 24.15], [7.95, 1.68, 26.04], [7.95, 6.19, 2.22], [5.68, 7.32, 4.12], [7.94, 8.46, 6.13], [5.68, 5.08, 8.09], [7.94, 6.22, 10.07], [5.68, 7.44, 11.98], [7.96, 8.49, 14.13], [5.68, 7.44, 16.28], [7.94, 6.22, 18.2], [5.68, 5.08, 20.18], [7.94, 8.46, 22.14], [5.68, 7.32, 24.15], [7.95, 6.19, 26.04], [12.49, 6.19, 2.22], [10.22, 7.32, 4.11], [12.49, 8.46, 6.13], [10.22, 5.08, 8.05], [12.49, 6.22, 10.07], [10.22, 7.32, 11.93], [12.47, 8.49, 14.13], [10.22, 7.32, 16.34], [12.49, 6.22, 18.2], [10.22, 5.08, 20.22], [12.49, 8.46, 22.14], [10.22, 7.32, 24.15], [12.49, 6.19, 26.04], [1.14, 0.54, 2.78], [3.41, 3.94, 3.57], [3.41, 1.69, 4.78], [1.14, 0.55, 5.46], [1.13, 2.82, 6.75], [3.41, 1.69, 7.44], [3.41, 3.97, 8.76], [1.13, 2.8, 9.39], [1.13, 0.58, 10.72], [3.43, 3.95, 11.43], [3.31, 1.67, 12.75], [1.11, -2.65, 14.13], [3.31, 1.67, 15.52], [1.13, 5.03, 15.26], [1.13, 0.58, 17.54], [1.13, 2.8, 18.88], [3.41, 3.97, 19.51], [3.41, 1.69, 20.83], [1.13, 2.82, 21.52], [1.14, 0.55, 22.81], [3.41, 1.69, 23.49], [3.41, 3.94, 24.7], [1.14, 0.54, 25.48], [5.68, 0.54, 2.78], [7.95, 3.94, 3.57], [7.95, 1.69, 4.78], [5.68, 0.55, 5.45], [5.68, 2.83, 6.75], [7.95, 1.69, 7.44], [7.94, 3.97, 8.76], [5.68, 2.85, 9.41], [5.68, 0.57, 10.61], [7.92, 3.95, 11.43], [8.04, 1.67, 12.75], [5.68, 0.48, 13.02], [5.68, 0.48, 15.24], [8.04, 1.67, 15.52], [7.92, 3.95, 16.84], [5.68, 0.57, 17.65], [5.68, 2.85, 18.85], [7.94, 3.97, 19.51], [7.95, 1.69, 20.83], [5.68, 2.83, 21.52], [5.68, 0.55, 22.82], [7.95, 1.69, 23.49], [7.95, 3.94, 24.7], [5.68, 0.54, 25.49], [5.68, 5.06, 2.78], [7.95, 8.46, 3.57], [7.95, 6.2, 4.78], [5.68, 5.06, 5.46], [5.68, 7.34, 6.75], [7.95, 6.2, 7.45], [7.94, 8.48, 8.76], [5.68, 7.32, 9.41], [5.68, 5.13, 10.83], [7.94, 8.49, 11.42], [7.96, 6.25, 12.77], [5.68, 4.0, 14.13], [3.43, 3.95, 16.84], [7.96, 6.25, 15.5], [7.94, 8.49, 16.85], [5.68, 5.13, 17.43], [5.68, 7.32, 18.85], [7.94, 8.48, 19.51], [7.95, 6.2, 20.82], [5.68, 7.34, 21.51], [5.68, 5.06, 22.8], [7.95, 6.2, 23.48], [7.95, 8.46, 24.7], [5.68, 5.06, 25.48], [10.22, 5.06, 2.78], [12.49, 8.46, 3.57], [12.49, 6.2, 4.78], [10.22, 5.06, 5.44], [10.22, 7.34, 6.74], [12.49, 6.2, 7.45], [12.5, 8.48, 8.76], [10.22, 7.34, 9.4], [10.22, 5.05, 10.59], [12.5, 8.49, 11.41], [12.46, 6.25, 12.76], [10.22, 5.03, 13.0], [12.46, 6.25, 15.5], [12.5, 8.49, 16.85], [10.22, 5.05, 17.68], [10.22, 7.33, 18.87], [12.5, 8.48, 19.51], [12.49, 6.2, 20.82], [10.22, 7.34, 21.52], [10.22, 5.06, 22.82], [12.49, 6.2, 23.49], [12.49, 8.46, 24.7], [10.22, 5.06, 25.49], [1.13, 1.03, 14.13]], "top_of_the_easiest_route_A": [[1.14, 0.5, 0.0], [5.68, 0.5, 0.0], [5.68, 5.01, 0.0], [10.22, 5.01, 0.0], [3.41, 3.99, 1.12], [1.14, 2.72, 1.34], [1.14, 2.72, 26.92], [3.41, 3.99, 27.15], [7.95, 3.99, 1.12], [5.68, 2.72, 1.34], [5.68, 2.72, 26.92], [7.95, 3.99, 27.15], [7.95, 8.51, 1.12], [5.68, 7.23, 1.34], [5.68, 7.23, 26.92], [7.95, 8.51, 27.15], [12.49, 8.51, 1.12], [10.22, 7.23, 1.34], [10.22, 7.23, 26.92], [12.49, 8.51, 27.15], [3.4, 1.68, 2.21], [1.13, 2.8, 4.1], [3.4, 3.94, 6.1], [1.13, 0.55, 8.05], [3.39, 1.69, 10.01], [1.14, 2.87, 11.89], [3.24, 3.93, 14.09], [1.15, 2.86, 16.33], [3.39, 1.77, 18.25], [1.13, 0.57, 20.23], [3.4, 3.94, 22.17], [1.14, 2.81, 24.17], [3.41, 1.68, 26.06], [7.95, 1.68, 2.21], [5.68, 2.8, 4.1], [7.95, 3.94, 6.1], [5.67, 0.55, 8.02], [7.95, 1.68, 10.03], [5.68, 2.8, 11.9], [8.04, 3.88, 14.05], [5.69, 2.82, 16.34], [7.96, 1.7, 18.23], [5.69, 0.57, 20.24], [7.95, 3.94, 22.17], [5.68, 2.81, 24.17], [7.95, 1.68, 26.06], [7.95, 6.19, 2.21], [5.68, 7.32, 4.1], [7.94, 8.45, 6.1], [5.67, 5.06, 8.03], [7.94, 6.2, 10.02], [5.66, 7.24, 11.92], [8.06, 8.53, 13.95], [5.58, 7.26, 16.39], [7.95, 6.17, 18.32], [5.68, 5.07, 20.25], [7.95, 8.47, 22.16], [5.68, 7.32, 24.17], [7.95, 6.19, 26.06], [12.49, 6.19, 2.21], [10.22, 7.32, 4.1], [12.49, 8.45, 6.1], [10.21, 5.07, 8.02], [12.48, 6.2, 10.02], [10.22, 7.33, 11.9], [12.37, 8.46, 14.12], [10.35, 7.32, 16.34], [12.48, 6.21, 18.27], [10.22, 5.08, 20.25], [12.49, 8.46, 22.17], [10.22, 7.32, 24.17], [12.49, 6.19, 26.06], [1.13, 0.54, 2.77], [3.4, 3.94, 3.56], [3.4, 1.68, 4.76], [1.13, 0.54, 5.44], [1.13, 2.82, 6.72], [3.4, 1.68, 7.41], [3.41, 3.96, 8.71], [1.13, 2.8, 9.34], [1.13, 0.55, 10.72], [3.4, 3.95, 11.36], [3.35, 1.73, 12.72], [1.14, -0.83, 14.16], [3.36, 1.7, 15.51], [1.02, 5.06, 15.27], [1.23, 0.53, 17.54], [1.12, 2.81, 18.91], [3.41, 3.95, 19.54], [3.41, 1.68, 20.84], [1.14, 2.82, 21.54], [1.14, 0.55, 22.83], [3.41, 1.69, 23.5], [3.41, 3.94, 24.71], [1.14, 0.54, 25.5], [5.68, 0.54, 2.76], [7.95, 3.94, 3.56], [7.95, 1.68, 4.76], [5.68, 0.54, 5.42], [5.67, 2.82, 6.72], [7.94, 1.67, 7.42], [7.94, 3.95, 8.71], [5.67, 2.82, 9.38], [5.67, 0.54, 10.58], [7.94, 3.95, 11.36], [8.02, 1.7, 12.74], [5.71, 0.52, 12.99], [5.61, 0.5, 15.29], [7.99, 1.7, 15.52], [7.99, 3.95, 16.93], [5.59, 0.55, 17.67], [5.68, 2.81, 18.87], [7.94, 3.95, 19.56], [7.95, 1.68, 20.85], [5.68, 2.82, 21.54], [5.68, 0.55, 22.84], [7.95, 1.69, 23.5], [7.95, 3.94, 24.71], [5.68, 0.54, 25.5], [5.68, 5.05, 2.77], [7.95, 8.45, 3.56], [7.95, 6.19, 4.76], [5.68, 5.06, 5.43], [5.67, 7.33, 6.72], [7.94, 6.2, 7.42], [7.94, 8.47, 8.72], [5.67, 7.32, 9.36], [5.68, 5.08, 10.67], [7.92, 8.46, 11.36], [7.96, 6.24, 12.82], [5.56, 4.9, 13.2], [3.44, 3.97, 16.82], [6.38, 5.15, 15.4], [7.98, 7.37, 16.14], [5.6, 5.07, 17.66], [5.69, 7.34, 18.93], [7.95, 8.51, 19.42], [7.95, 6.22, 20.86], [5.68, 7.34, 21.54], [5.68, 5.06, 22.84], [7.95, 6.2, 23.51], [7.95, 8.46, 24.7], [5.68, 5.06, 25.5], [10.22, 5.05, 2.76], [12.49, 8.45, 3.56], [12.49, 6.2, 4.76], [10.22, 5.06, 5.42], [10.22, 7.33, 6.72], [12.49, 6.2, 7.42], [12.49, 8.47, 8.73], [10.22, 7.32, 9.37], [10.21, 5.06, 10.58], [12.5, 8.46, 11.39], [12.44, 6.24, 12.8], [10.19, 5.04, 13.02], [12.48, 6.2, 15.45], [12.51, 8.51, 16.9], [10.24, 5.07, 17.69], [10.21, 7.34, 18.89], [12.5, 8.48, 19.54], [12.49, 6.2, 20.85], [10.22, 7.34, 21.54], [10.22, 5.07, 22.84], [12.49, 6.2, 23.51], [12.49, 8.46, 24.71], [10.22, 5.06, 25.5], [1.13, 1.5, 14.12]]}, "run_times": ["search for forms and paths on the learned potential PET-MAD (167 atoms): 1,283 s on 16 vCPUs (AMD EPYC).", "force constants on the learned potential PET-MAD, from which DFT's optimiser starts, 12 runs (167 atoms): 41 to 231 s each on 8 vCPUs (AMD EPYC, Intel Xeon).", "r²SCAN relaxations of forms, paths and saddles in the DFT code, 16 runs (167 atoms): 32 to 230 s each on one H100.", "search for forms and paths on the learned potential PET-MAD, 16 runs (80 to 167 atoms): 4 to 3,355 s each on 8 vCPUs (AMD EPYC, Intel Xeon).", "r²SCAN single point, with a search for lower electronic states, in the DFT code, 16 runs (167 to 168 atoms): 41 to 56 s each on one H100.", "PBEsol stresses of the perfect crystal, for its lattice, in the DFT code (3 atoms): 22 s on 16 vCPUs (AMD EPYC).", "PBEsol single point, with a search for lower electronic states, in the DFT code, 4 runs (167 to 168 atoms): 23 to 31 s each on one H100.", "RPBE stresses of the perfect crystal, for its lattice, in the DFT code (3 atoms): 25 s on 16 vCPUs (AMD EPYC).", "RPBE single point, with a search for lower electronic states, in the DFT code, 4 runs (167 to 168 atoms): 21 to 25 s each on one H100.", "r²SCAN relaxations of forms, paths and saddles in the DFT code, 4 runs (80 atoms): 126 to 588 s each on 8 vCPUs (AMD EPYC 9755).", "r²SCAN single point, with a search for lower electronic states, in the DFT code, 6 runs (80 to 81 atoms): 262 to 734 s each on 8 vCPUs (AMD EPYC, AMD EPYC 9755, Intel Xeon).", "PBEsol single point, with a search for lower electronic states, in the DFT code, 3 runs (80 to 81 atoms): 102 to 187 s each on 8 vCPUs (AMD EPYC, AMD EPYC 9755).", "RPBE single point, with a search for lower electronic states, in the DFT code, 3 runs (80 to 81 atoms): 155 to 335 s each on 8 vCPUs (AMD EPYC 9755, Intel Xeon Platinum 8259CL)."]}